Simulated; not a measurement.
{"formula": "LaMnGeO5", "space_group": "P-1", "property": "dielectric response", "method": {"name": "r²SCAN+U (U = 1.7 eV on Mn) finite displacements for the vibrations and the Born charges, by forces and Berry phases, and HSE06 perturbation theory for the electronic permittivity, at 0 K, in its magnetic order", "program": "dft", "known_error": "In our tests of this method on magnetic insulators in which HSE06 gave a value, most of them with a U, the electronic permittivity was typically 5% from the measured one (12 crystals, whose mean errors reached 10%), and the static one typically 7% (15, many measured at room temperature, whose mean errors reached 21%)."}, "notes": ["Perturbation theory here doesn't take r²SCAN with spin, so the electronic permittivity is HSE06's, on the same structure.", "The indices and the reflectance, at normal incidence, hold well below the gap and above the vibrations, and the polarisability is by Clausius and Mossotti's relation. A single permittivity is a mean over directions, and the single index and the reflectance follow from the mean electronic permittivity. The principal indices are listed lowest first, and the birefringence is their spread.", "Tensors have x along a and y in the plane of a and b, and a Born tensor is that of the atom at its site's listed position, with a row for each direction of the field. An element's sites are numbered in the structure's order.", "The listed frequencies are harmonic, at Γ and transverse, with each degenerate set given once. Stability away from Γ wasn't calculated.", "The remaining notes are on the crystal's structure and ground state.", "In our tests on oxides, the gap in r²SCAN with a U missed measured ones by 0.5 eV on average, and was about as often too wide as too narrow.", "r²SCAN+U can choose the wrong magnetic order, or give one to a crystal that really has none."], "caution": "Some of these results are doubtful; see the notes after them.", "structure": {"cell": {"a": 5.725, "b": 5.745, "c": 6.999, "alpha": 105.99, "beta": 99.37, "gamma": 107.07}, "sites": [["La", "2i", 0.3493, 0.6896, 0.2228], ["Mn", "1a", 0, 0, 0], ["Mn", "1b", 0, 0, 0.5], ["Ge", "2i", 0.301, 0.6635, 0.7342], ["O", "2i", 0.0645, 0.6758, 0.8672], ["O", "2i", 0.0614, 0.9145, 0.2384], ["O", "2i", 0.2612, 0.3521, 0.5754], ["O", "2i", 0.3218, 0.8691, 0.5907], ["O", "2i", 0.426, 0.2585, 0.0659]], "relaxed_in": "r²SCAN+U (U = 1.7 eV on Mn)", "starting_structure": "a calculated one from the Open Quantum Materials Database"}, "values": {"static_permittivity": 13.8, "electronic_permittivity": 4.1, "ionic_permittivity": 9.71, "refractive_index": 2.02, "principal_refractive_indices": [1.934, 2.018, 2.118], "birefringence": 0.184, "reflectance_below_the_gap": 0.115, "electronic_polarisability_Å3_per_formula_unit": 12.4, "static_permittivity_tensor": [[14.3, 0.3, 0.3], [0.3, 13.6, -0.5], [0.3, -0.5, 13.6]], "electronic_permittivity_tensor": [[3.88, -0.12, -0.15], [-0.12, 4.0, -0.15], [-0.15, -0.15, 4.42]], "born_charges_e": [{"site": "La", "mean": 4.17, "tensor": [[4.6, -0.35, 0.11], [-0.19, 4.02, 0.21], [-0.02, 0.2, 3.88]]}, {"site": "Mn1", "mean": 3.48, "tensor": [[2.8, -0.19, -0.02], [-0.23, 3.59, -0.65], [0.46, -0.99, 4.04]]}, {"site": "Mn2", "mean": 3.54, "tensor": [[3.0, 0.38, -0.62], [0.6, 3.17, -0.13], [-0.65, 0.56, 4.44]]}, {"site": "Ge", "mean": 3.36, "tensor": [[3.23, -0.09, -0.06], [-0.47, 3.49, 0.08], [-0.29, -0.27, 3.36]]}, {"site": "O1", "mean": -2.17, "tensor": [[-2.63, 0, 0.41], [0.02, -2.02, -0.34], [0.37, -0.27, -1.85]]}, {"site": "O2", "mean": -2.44, "tensor": [[-2.07, 0.37, 0.44], [0.32, -1.73, 0.89], [0.4, 0.91, -3.54]]}, {"site": "O3", "mean": -2.09, "tensor": [[-1.88, 0.01, -0.36], [0.11, -2.7, -0.53], [-0.26, -0.58, -1.68]]}, {"site": "O4", "mean": -2.19, "tensor": [[-1.74, -0.02, -0.09], [0.05, -2.52, 0.27], [-0.07, 0.23, -2.32]]}, {"site": "O5", "mean": -2.14, "tensor": [[-2.4, -0.01, -0.13], [-0.02, -1.93, -0.19], [-0.04, 0, -2.09]]}], "infrared_active_frequencies_cm-1": [109, 143, 145, 160, 199, 215, 224, 240, 249, 266, 300, 303, 330, 360, 368, 419, 426, 448, 538, 605, 670, 724, 728, 775], "permittivity_that_each_adds": [1.02, 0.48, 0.94, 1.18, 0.49, 0.14, 0.54, 0.39, 0.25, 0.1, 0.04, 0.84, 0.7, 0.56, 0.06, 0.32, 0.08, 0.31, 0.15, 0.6, 0.18, 0.17, 0.14, 0.02], "other_optical_frequencies_cm-1": [80, 111, 118, 144, 188, 194, 221, 247, 263, 287, 340, 350, 387, 420, 432, 490, 641, 666, 731, 757, 790], "highest_polar_longitudinal_frequency_cm-1": 815}, "ground_state": {"method": "r²SCAN+U", "program": "dft", "energy_above_hull_meV_per_atom": 0, "magnetic_order": "antiferromagnetic"}, "notes_on_the_results": {"notes": ["Of the 9.71 that the ions add to the mean permittivity, 1.18 comes from the vibration at 160 cm⁻¹ (kinetic energy 34% La, 31% Ge, 22% O and 13% Mn), 1.02 from that at 109 cm⁻¹ (37% La, 35% Mn and 28% O) and 0.94 from that at 145 cm⁻¹ (56% Mn, 16% O, 15% La and 13% Ge). The polar vibrations' mean frequency, weighted by what each adds and taken over inverse squares, is 191 cm⁻¹.", "The lowest optical vibration's kinetic energy is 77% La and 14% Ge, and the highest one's 93% O.", "Where the gap without exact exchange is narrow or closed, as it is here, HSE06's electronic permittivity can be far off.", "The structure's symmetry forbids piezoelectricity.", "For comparison, the crystal was relaxed again and calculated wholly in PBEsol, with a U of 3.9 eV on Mn. Its volume there is 0.8% smaller. Its gap on the k-mesh is then 1.32 eV. That gives a mean electronic permittivity of 4.92 and a static one of 14.7, with the lowest vibration at 81 cm⁻¹. That relaxation, and any run in PBEsol with phonons or Berry phases, count in this record's times, but not in its values."]}, "run_times": {"this_property": ["r²SCAN+U finite-difference Γ-point phonons with their ground state (32 atoms, 40 k-points, spin-polarised): 61 min on 16 vCPUs (Intel Xeon).", "r²SCAN+U single point with Berry-phase polarisation, 49 runs (32 atoms, 75 k-points, spin-polarised): 32 s to 3.0 min each on 16 vCPUs, summing to 72 min.", "HSE06 single point (32 atoms, 18 k-points, spin-polarised): 6.0 min on 16 vCPUs (AMD EPYC).", "HSE06 DFPT permittivity and Born charges with their ground state (32 atoms, 18 k-points, further k-points of its own for the field's response, spin-polarised): 20 min on 32 vCPUs (Intel Xeon).", "PBEsol+U single point, 3 runs (32 atoms, spin-polarised): from 16 s (120 k-points) to 21 s (24 k-points) on 16 vCPUs, summing to 57 s.", "PBEsol+U search for the lowest filling of the orbitals (32 atoms, 8 k-points, spin-polarised, light settings): 39 s on 4 vCPUs (Intel Xeon).", "PBEsol+U relaxation (32 atoms, 24 k-points, spin-polarised, 6 steps): 43 s on 16 vCPUs (Intel Xeon).", "PBEsol+U single point with band energies, 2 runs (32 atoms, 120 k-points, spin-polarised): 22 s (bands at 29 k-points) and 1.8 min (bands at 104 k-points) on 16 vCPUs.", "PBEsol+U DFPT Γ-point phonons, permittivity and Born charges with their ground state (32 atoms, 72 k-points, further k-points of its own for the field's response, spin-polarised): 7.3 min on 16 vCPUs (AMD EPYC).", "Together these used 51 vCPU-hours."]}}